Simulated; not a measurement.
{"formula": "LaYW2C3", "space_group": "Cm", "property": "electric field gradients and quadrupole couplings", "method": {"name": "r²SCAN", "program": "dft", "known_error": "In our tests on 74 crystals, 83 quadrupole couplings of various elements lay typically 10% from the measured ones, and within 25% four times in five, though small ones can be far off."}, "notes": ["The gradients are for atoms at rest. Vzz is the tensor's principal value of largest size. A coupling is the size of eQVzz/h, for the isotope's tabulated quadrupole moment Q (Stone, IAEA, INDC(NDS)-0833, 2021). A site's number counts its element's sites in the structure's order.", "Spin–orbit coupling is left out, which can move the gradients at and beside W. In our tests it moved some heavy elements' by next to nothing, and Bi's in Bi₂Se₃ by over half.", "We haven't compared a gradient at W1 and W2 with measurement, so the known error doesn't cover it."], "caution": "Some of these results are doubtful; see the notes after them.", "values": {"sites": {"La": {"Vzz_1e21_V_per_m2": -14.3, "asymmetry": 0.43, "Vzz_axis": "at 82° to its shortest bond (to C)", "isotope": "139La", "quadrupole_coupling_size_MHz": 71.4, "highest_NQR_line_MHz": 15.0}, "Y": {"Vzz_1e21_V_per_m2": 4.09, "asymmetry": 0.94}, "W1": {"Vzz_1e21_V_per_m2": -45.8, "asymmetry": 0.25}, "W2": {"Vzz_1e21_V_per_m2": -44.7, "asymmetry": 0.39}, "C1": {"Vzz_1e21_V_per_m2": -0.27, "asymmetry": 0.1}, "C2": {"Vzz_1e21_V_per_m2": -3.1, "asymmetry": 0.06}, "C3": {"Vzz_1e21_V_per_m2": -0.41, "asymmetry": 0.88}}}, "structure": {"cell": {"a": 12.2, "b": 3.381, "c": 5.889, "beta": 115.15}, "sites": [["La", "2a", 0, 0, 0], ["Y", "2a", 0.2146, 0, 0.6259], ["W", "2a", 0.4436, 0, 0.4787], ["W", "2a", 0.7605, 0, 0.1225], ["C", "2a", 0.3486, 0, 0.0762], ["C", "2a", 0.6057, 0, 0.7885], ["C", "2a", 0.8526, 0, 0.5283]], "relaxed_in": "r²SCAN", "starting_structure": "a calculated one from the Open Quantum Materials Database"}, "ground_state": {"method": "r²SCAN", "program": "dft", "energy_above_hull_meV_per_atom": 44, "magnetic_order": "none"}, "notes_on_the_results": {"notes": ["At Y, W1, W2, C1, C2 and C3, a coarser mesh of k-points may change the gradient by up to a quarter, or by 0.04 × 10²¹ V/m² where it is small.", "Where the asymmetry is near 1, Vzz's sign and axis say little."]}, "run_times": {"this_property": ["r²SCAN single point with electric field gradients, 2 runs (7 atoms): 20 s (1,728 k-points) and 46 s (3,888 k-points) on 16 vCPUs (AMD EPYC)."]}}